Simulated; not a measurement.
{"formula": "V2IrPt5", "space_group": "Amm2", "property": "Mössbauer parameters", "of": {"nucleus": "193Ir"}, "method": {"name": "r²SCAN", "program": "dft", "known_error": "These runs use the DFT code's usual PAW data, as the ground state did."}, "notes": ["The hyperfine field rests on the calculated magnetic order, leaves out its orbital and dipolar parts, which can be as large, and isn't given as a value. It has hardly been tested at this nucleus, and may be several times off.", "Spin–orbit coupling is left out, which can move the gradients at and beside Ir and Pt. In our tests it moved some heavy elements' by next to nothing, and Bi's in Bi₂Se₃ by over half.", "The gradients are those of the magnetic state, whose order, uneven filling of the orbitals or slight distortion can give a site a gradient or an asymmetry that the structure's symmetry forbids.", "A range runs over a site's atoms, which the magnetic state makes differ.", "The remaining notes are on the crystal's structure and ground state.", "r²SCAN can give a metal moments that are too large, or that the real one lacks, and can choose the wrong order."], "caution": "The crystal's structure or ground state is in some doubt; see the notes after the results.", "values": {"sites": {"Ir": {"isomer_shift_mm_per_s": 0.13, "quadrupole_splitting_mm_per_s": {"from": 1.12, "to": 1.24}, "Vzz_1e21_V_per_m2": {"from": 7.24, "to": 8.04}, "asymmetry": {"from": 0.06, "to": 0.13}, "Vzz_axis": "along b (towards a neighbouring V)", "contact_hyperfine_field_T": null}}}, "structure": {"cell": {"a": 4.464, "b": 5.464, "c": 9.553}, "sites": [["V", "2a", 0, 0, 0], ["V", "2b", 0.5, 0, 0.3405], ["Ir", "2a", 0, 0, 0.5014], ["Pt", "2b", 0.5, 0, 0.8407], ["Pt", "4d", 0, 0.2452, 0.2529], ["Pt", "4e", 0.5, 0.25, 0.0856]], "relaxed_in": "r²SCAN", "starting_structure": "a calculated one from the Open Quantum Materials Database"}, "ground_state": {"method": "r²SCAN", "program": "dft", "energy_above_hull_meV_per_atom": 59, "magnetic_order": "ferrimagnetic", "kind_of_order_is_decided_in_this_method": false}, "notes_on_the_results": {"notes": ["The parameters are for atoms at rest. Velocities are for the γ ray of 73 keV. The splitting has the sign of eQVzz, for the ground level's tabulated quadrupole moment Q of +751 mb (Stone, IAEA, INDC(NDS)-0833, 2021).", "At Ir the calculation gives a contact hyperfine field of −13.9 to +5.7 T, counted as positive along the crystal's net spin moment.", "By Löwdin's projections in the DFT code, Ir's d orbitals hold 7.97 electrons, and dxy + dx²−y² − (dxz + dyz)/2 − dz² is +0.01, with z along the axis of Vzz. These counts move charge from anions to cations, so they compare only between sites with like neighbours, and to about 0.03 electron. A positive imbalance makes Vzz more positive, but uneven p orbitals, which aren't counted, often outweigh it.", "The isomer shift is against Ir metal, from the density at the nucleus by a straight line that is fitted to the measured shifts of 7 sites. So few sites make the known error itself unsure, and five of them are complex ions, which we calculated in salts of our own choice.", "The remaining notes are on the crystal's structure and ground state.", "The magnetic order is undecided, since the lowest states are too close to rank with confidence."]}, "run_times": {"this_property": ["r²SCAN single point with electric field gradients (32 atoms, 224 k-points, spin-polarised): 11 min on 16 vCPUs (Intel Xeon).", "r²SCAN single point with electric field gradients on a coarser k-mesh as a check (32 atoms, 128 k-points, spin-polarised): 8.3 min on 16 vCPUs (Intel Xeon).", "r²SCAN single point (32 atoms, 192 k-points, spin-polarised): 9.4 min on 16 vCPUs (AMD EPYC).", "Together these used 7.7 vCPU-hours."]}}